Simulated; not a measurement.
{"formula": "SrZnAl", "space_group": "Pnma", "property": "plasma frequency and Fermi velocity", "method": {"name": "r²SCAN", "program": "The DFT code and BoltzTraP2 26.3.1", "known_error": "In our tests on 28 metals, its plasma frequencies missed the measured ones by 13% in the median and were mostly too high, most of all in the magnets Fe and FeSn, at 1.7 and 2.6 times the measured."}, "notes": ["BoltzTraP2 interpolated the bands from 2223 irreducible k-points. The sums over the Fermi surface are at 300 K, without spin–orbit coupling. The plasma frequency is Drude's, unscreened. All electrons are taken to have one mean free path λ, which isn't calculated. Correlations that make electrons heavier are left out."], "structure": {"cell": {"a": 7.78, "b": 4.66, "c": 8.016}, "sites": [["Sr", "4c", 0.0051, 0.25, 0.1963], ["Zn", "4c", 0.3123, 0.25, 0.9117], ["Al", "4c", 0.1774, 0.25, 0.5822]], "relaxed_in": "r²SCAN", "starting_structure": "a calculated one from the Alexandria database"}, "values": {"plasma_frequency_eV": 3.47, "rms_fermi_velocity_1e5_m_per_s": 4.17, "resistivity_times_mean_free_path_1e-16_ohm_m2": 19.0, "lowest_plasma_frequency_eV": 2.66, "highest_plasma_frequency_eV": 4.19, "resistivity_times_mean_free_path_along_best_axis_1e-16_ohm_m2": 13.3, "resistivity_times_mean_free_path_along_worst_axis_1e-16_ohm_m2": 29.6}, "ground_state": {"method": "r²SCAN", "program": "dft", "energy_above_hull_meV_per_atom": 20, "magnetic_order": "none"}, "notes_on_the_results": {"notes": ["The plasma frequency is 4.19 eV along b, 3.40 along c and 2.66 along a, with a root mean square of 3.47. On their own k-mesh, these sums have 0.64 states per eV and atom at the Fermi level.", "The resistivity times λ is 13.3 × 10⁻¹⁶ Ω m² along b, 20.2 along c and 29.6 along a, with a harmonic mean of 19.0."]}, "run_times": {"this_property": ["r²SCAN single point with band energies, 9 runs (12 atoms, 160 k-points): from 9 s (bands at 140 k-points) to 73 s (bands at 822 k-points) on 16 vCPUs, summing to 3.6 min.", "BoltzTraP2, band interpolation and Boltzmann transport, 5 runs (12 atoms, 6 bands): from 3 s (54 irreducible k-points) to 36 s (2,223 irreducible k-points) on 4 vCPUs (AMD EPYC), summing to 57 s.", "Together these used 62 vCPU-minutes."]}}